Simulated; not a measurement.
{"formula": "Ba2Ag4In3Sn", "space_group": "P-4m2", "property": "Mössbauer parameters", "of": {"nucleus": "119Sn"}, "method": {"name": "r²SCAN", "program": "dft", "known_error": "In our tests its isomer shifts missed 27 measured ones by 0.12 mm/s on average, and its splittings were typically a quarter off, and too large for tin(II)."}, "notes": ["The parameters are for atoms at rest. Velocities are for the γ ray of 23.87 keV. The splitting has the sign of eQVzz, for the excited level's tabulated quadrupole moment Q of −132 mb (Stone, IAEA, INDC(NDS)-0833, 2021).", "The isomer shift is against CaSnO₃ or SnO₂, from the density at the nucleus by a straight line that is fitted to the measured shifts of 27 sites. How well it ranks similar crystals hasn't been tested.", "Spin–orbit coupling is left out, which can move the gradients at and beside In and Sn. In our tests it moved some heavy elements' by next to nothing, and Bi's in Bi₂Se₃ by over half."], "values": {"sites": {"Sn": {"isomer_shift_mm_per_s": 2.14, "quadrupole_splitting_mm_per_s": 1.17, "Vzz_1e21_V_per_m2": -14.1, "asymmetry": 0, "Vzz_axis": "along c"}}}, "structure": {"cell": {"a": 4.862, "c": 11.427}, "sites": [["Ba", "2g", 0, 0.5, 0.2479], ["Ag", "1a", 0, 0, 0], ["Ag", "1b", 0.5, 0.5, 0], ["Ag", "2g", 0, 0.5, 0.6341], ["In", "1c", 0.5, 0.5, 0.5], ["In", "2g", 0, 0.5, 0.8804], ["Sn", "1d", 0, 0, 0.5]], "relaxed_in": "r²SCAN", "starting_structure": "a calculated one from the Alexandria database"}, "ground_state": {"method": "r²SCAN", "program": "dft", "energy_above_hull_meV_per_atom": 48, "magnetic_order": "none"}, "notes_on_the_results": {"notes": ["By Löwdin's projections, Sn's valence shell holds 1.49 s and 2.88 p electrons, of which the p orbital along the axis of Vzz holds 1.11 electrons, and the two across it 0.89 each on average. These counts move charge from anions to cations, so they compare only between sites with like neighbours, and to about 0.03 electron. In our tests such counts followed large changes of a gradient, but not always those of about 10%. In a few test crystals an s electron was worth about +3.6 mm/s of shift, and a p electron −0.4."]}, "run_times": {"this_property": ["r²SCAN single point with electric field gradients, 2 runs (10 atoms): 21 s (726 k-points) and 37 s (1,440 k-points) on 16 vCPUs (AMD EPYC).", "r²SCAN single point (10 atoms, 294 k-points): 34 s on 4 vCPUs (AMD EPYC).", "Together these used 18 vCPU-minutes."]}}